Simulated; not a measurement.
{"formula": "MgFe2O4", "space_group": "Imma", "property": "the paramagnet's gap, local moments and mass enhancement, from its d electrons' repulsion", "method": {"name": "DFT+DMFT, starting from the crystal as relaxed in r²SCAN+U (U = 2.5 eV on Fe)", "program": "w2dynamics 1.1.5; Quantum ESPRESSO 7.5; TRIQS 4.0.2", "settings": {"double_counting": "following", "bands": "pbesol", "kelvin": 600, "anion_u": true}, "run_in": "PBEsol+DMFT at 600 K", "by_quantity": ["band gap: PBEsol+DMFT at 600 K, paramagnetic"], "in_general": "Dynamical mean-field theory solves open d shells' density–density repulsion by quantum Monte Carlo, without magnetic order, spin–orbit coupling or correlations between atoms. It starts from DFT, with a fixed U lowering anions' p levels. U is from linear response (±0.5 eV), and J 70% of the atom's. Gaps are mostly within 1 eV of measurement (Fe₂O₃'s is nearly doubled), γ within about threefold. Some Mott insulators stay metallic. This calculation starts from PBEsol's bands. In our tests its gaps on r²SCAN's and PBEsol's bands differed by up to about 0.8 eV, either way. On r²SCAN's its γ was lower in 9 of 10 metals, typically by 15%, and so further below measurement in 8. On r²SCAN's bands over a third of the high-spin oxides of Mn, Fe and Co didn't settle, and so got no values. On PBEsol's, the fluoride MnF₂'s gap is 2 to 4 eV too narrow. Quantum ESPRESSO gives the bands and U. TRIQS gives the orbitals and lattice sums, and w2dynamics the Monte Carlo, which TRIQS repeats. Our own scripts run the loop, fit the self-energy, and derive gaps, masses and γ.", "caveats": ["A broad band may give none, though it holds many states. The gap is found from a self-energy that is continued from imaginary frequencies, so gaps that differ by under about 0.4 eV may differ only by noise.", "Hund's coupling, the double counting and the use of a U on anions were chosen here to suit measured gaps, masses and heat capacities, perhaps including this crystal's.", "The real crystal is a cubic spinel that is mostly inverse, with Mg and Fe mixed on the octahedral sites. This is an ordered model of the wholly inverse one, in Imma, whose a and b axes lie at 45° to the cube's."]}, "structure": {"cell": {"a": 5.928, "b": 5.93, "c": 8.367}, "sites": [["Mg", "4a", 0, 0, 0], ["Fe", "4c", 0.25, 0.25, 0.25], ["Fe", "4e", 0, 0.25, 0.6194], ["O", "8h", 0, 0.0133, 0.2483], ["O", "8i", 0.2406, 0.25, 0.0117]], "relaxed_in": "r²SCAN+U (U = 2.5 eV on Fe)", "starting_structure": "a guess, made by putting its elements into the structure of NiFe2O4 from the Materials Project"}, "values": {"paramagnet's_state_by_DMFT_(insulator_semimetal_bad_metal_damped_metal_or_Fermi_liquid)": "insulator", "paramagnet's_gap_by_DMFT_in_eV": 4.1, "magnetic_ions'_share_of_the_states_at_the_poorer_edge_of_the_gap_by_DMFT_taken_as_0_if_there_is_no_gap_or_a_wide_band_sets_it_in_%": 40, "mass_enhancement_by_DMFT": null, "electronic_heat_capacity_coefficient_γ_by_DMFT_per_formula_unit_in_mJ/(mol_K²)": null, "paramagnet's_largest_lasting_local_moment_along_one_axis_by_DMFT_in_μB": 4.7, "largest_instantaneous_local_moment_along_one_axis_by_DMFT_in_μB": 4.74}, "notes_on_the_results": {"notes": ["DFT+DMFT of the paramagnet at 600 K, by w2dynamics and TRIQS on Quantum ESPRESSO's PBEsol bands without spin. The p levels are lowered by a fixed U, from linear response in other compounds: 8 eV on O. The d shells have U from linear response and J at 70% of the free atom's: 7.3 and 0.82 eV for Fe1; 7.3 and 0.82 eV for Fe2.", "The paramagnet is an insulator, with a gap of 4.1 eV, where the bands have none. In their nearest 0.5 eV, the main bodies of states are 38% Fe1 d and 2% Fe2 d on the filled side and 26% Fe1 d and 69% Fe2 d on the empty one.", "Fe1's d shell holds 5.27 electrons with its share of the bonds (6.19 in the bands), and that number fluctuates by ±0.49. Electrons in each orbital, lowest level first (x lies along a, and z at right angles to a and b): t₂g (dxz) 1.03; t₂g (dx²−y²) 1.03; t₂g (dyz) 1.03; eg (dxy) 1.09; eg (dz²) 1.10.", "Fe1's moment is 4.74 μB at any instant, as a root mean square along one axis, and 4.71 μB of that lasts rather than being screened. Its d states peak at about −4.6, −2.3, +2.4 and +3.0 eV from the middle of the gap.", "Fe2's d shell holds 5.29 electrons with its share of the bonds (6.10 in the bands), and that number fluctuates by ±0.50. Electrons in each orbital, lowest level first (x lies along a, and z at right angles to a and b): e (dxy) 1.03; e (dz²) 1.04; t₂ (dyz) 1.07; t₂ (dx²−y²) 1.07; t₂ (dxz) 1.07.", "Fe2's moment is 4.72 μB at any instant, as a root mean square along one axis, and 4.70 μB of that lasts rather than being screened. Its d states peak at about −3.3 and +2.3 eV from the middle of the gap. Peaks that lie over 1 eV away are rough, and may merge. A broad band may give none, though it holds many states. The gap is found from a self-energy that is continued from imaginary frequencies, so gaps that differ by under about 0.4 eV may differ only by noise."]}, "run_times": {"this_calculation": ["Quantum ESPRESSO, DFPT@PBEsol linear-response Hubbard U with its ground state (14 atoms, 2 perturbed atoms, coarse k- and q-meshes): 37 min on 16 vCPUs (Intel Xeon)."]}}